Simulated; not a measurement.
{"material": "amorphous Si₂N₂O", "defect": "Mn in place of Si", "method": "These results are calculated by density functional theory, in the hybrid HSE06 unless a key names another functional. The film is modelled by 6 periodic cells, with no surface, which were chosen from 32 for a low energy, a wide gap and few dangling bonds. First the learned potential PET-MAD-S 1.6 quenched 1 from the melt at about 60 K/ps, with springs to keep hot anions from pairing; learned NEP potentials quenched 5 from the melt at about 4 K/ps and a chosen density, with springs against gas molecules, and the learned PET-MAD-S 1.6 annealed those. r²SCAN then aged each by keeping whichever of over 100 local disturbances lowered it, and r²SCAN+rVV10 relaxed it to zero stress. Plain r²SCAN then relaxed its atoms once more. Each site is a random Si atom of a cell. The film only relaxes about the defect, and isn't melted or annealed with it, so an impurity that was there during growth may be bonded otherwise. Our plane-wave PAW DFT code relaxed each charge at fixed volume and spin, first in r²SCAN (500 eV) from distorted starts and from the neighbouring charges' structures, and then in HSE06 (450 eV) from the best of those, at the k-point (¼, ¼, ¼), with Γ too for the band edges. Spin–orbit coupling and zero-point motion are left out. Charged cells have Kumagai and Oba's correction, and vertical levels that of Gake et al., both in our own code, with the film's dielectric constants from perturbation theory in r²SCAN, at Γ in one to three of its cells.", "known_error": "In our tests, mostly on vacancies, H and main-group guests in oxides and nitrides, a site's thermodynamic level in HSE06 moved by 0.05 eV in VASP at the same structures (root mean square), by 0.2 in a cell four times as large, and by 0.2 with 60% more starts, which moved a mean of six sites by 0.1. Most hardly moved, and a few by 1 eV or more. Those starts moved HSE06's vertical levels by 0.4 eV, and formation energies in both HSE06 and r²SCAN by 0.2, apart from two sites in Si₃N₄. Where we compared them, HSE06's gaps of such cells lay from about 1.5 eV under measured ones (SiO₂ and AlN) to about 1 over (Nb₂O₅), so whether a level near an edge is in a real film's gap isn't settled.", "check_against_measurements": "We found no measured level of an identified defect in an amorphous nitride. In HSE06, eleven vertical levels in amorphous oxides were 0.9 eV from measured absorption, photoemission and detrapping energies (root mean square), which misses our bar of 0.6, though an absorption also has the attraction that these leave out. The error in a change was 1.2 eV, against 2.1 for predicting none. HSE06's thermodynamic levels in two silicate glasses failed against redox potentials in melts: under 80% of pairs were in order, and changes were worse than predicting none. A melt compensates each charge and these cells don't, and the errors follow the defect's charge, by about 1 eV for each unit.", "definitions": "A level is the Fermi level at which two relaxed charges are equal in energy, whatever barrier lies between them. A vertical level keeps the atoms of its first charge, and has no attraction between electron and hole. Each method's edges are its own highest filled and lowest empty levels of the same cell with nothing added. They can be tail states, and they and the film's own traps can lie on the miscoordinated atoms that a fast quench leaves. U is the level at which a charge gains an electron less that at which it loses one. It is given only at sites where every carrier is on or beside the defect, and the spin on the Mn changes in both steps with no bond between anions made or broken, so its mean needn't be the difference of the mean levels. A carrier counts as spread if under about half of it lies in a sphere of 15 atoms' volume. So small a cell can't hold a shallow, hydrogen-like state. A state with no unpaired electron is spin-restricted. Each method has its own state of each charge, which is the lowest that it found, except that one with a spread carrier has to be 0.7 eV lower to count, and one with a carrier trapped elsewhere 0.5 eV. Charges that weren't tried can be lower, as the film itself can trap further carriers. A bond is any contact within 0.45 Å of the covalent radii's sum that no third atom bridges at over 80°. Formation energies have the Fermi level at the method's own valence edge, and exchange atoms with δ-Mn and Si. They leave out what the glass itself gained, where undoing the defect shows a gain. If the Mn held all the change, its formal valence would be the charge plus 4. An atom's spin or share is that in its Voronoi cell.", "charges_tried": ["+1", "0", "−1", "−2"], "site": "5 of 6", "place_angstrom": [2.58, -0.01, 1.77], "bonds_of_the_Si_that_was_there_in_r2scan": "N at 1.67, N at 1.70, N at 1.74, N at 1.79 Å", "the_host_cells_atoms_by_number_of_bonds_in_r2scan": {"N": {"2": 1, "3": 41, "4": 2}, "O": {"2": 22}, "Si": {"4": 43, "5": 1}}, "structure_before_relaxing_made_from_the_r2scan_host": {"lattice_angstrom": [[11.337, 0.254, -0.166], [0.25, 10.984, -0.148], [-0.163, -0.148, 10.613]], "positions_angstrom": {"N1": [8.77, 9.13, 2.86], "N2": [8.17, 6.69, 4.06], "N3": [2.21, 6.44, 2.21], "N4": [10.74, 3.15, 1.56], "N5": [10.92, 9.67, 0.27], "N6": [0.51, 2.91, 10.1], "N7": [9.17, 7.46, 9.51], "N8": [11.46, 5.09, 3.51], "N9": [9.17, 4.62, 10.14], "N10": [5.64, 9.97, 2.73], "N11": [2.77, 4.83, 10.33], "N12": [8.68, 7.69, 6.68], "N13": [3.48, 1.18, 2.65], "N14": [6.34, 8.63, 5.38], "N15": [10.79, 10.63, 2.88], "N16": [7.32, 0.22, 6.13], "N17": [9.13, 4.55, 5.44], "N18": [8.39, 0.29, 0.86], "N19": [7.36, 4.24, 8.06], "N20": [2.13, 9.41, 2.17], "N21": [6.39, 2.25, 1.66], "N22": [6.63, 4.73, 0.22], "N23": [3.69, 10.61, 0.24], "N24": [2.83, 3.4, 8.26], "N25": [6.66, 5.74, 5.85], "N26": [4.66, 9.15, 8.93], "N27": [-0.02, 8.02, 7.86], "N28": [7.24, 9.33, 8.19], "N29": [7.6, 2.59, 5.81], "N30": [10.2, 1.32, 5.37], "N31": [10.31, 1.21, 9.96], "N32": [4.44, 4.2, 2.03], "N33": [9.78, 2.94, 7.61], "N34": [3.45, 2.3, 0.21], "N35": [5.73, 0.41, 10.11], "N36": [-0.3, 5.66, 1.09], "N37": [4.19, 8.08, 0.94], "N38": [4.15, 10.43, 4.59], "N39": [1.0, 0.55, 1.45], "N40": [5.65, 1.64, 4.31], "N41": [7.08, 4.03, 3.27], "N42": [8.21, 1.09, 3.54], "N43": [3.41, 0.74, 8.56], "N44": [2.04, 3.66, 2.07], "O45": [8.64, 6.83, 1.38], "O46": [0.62, 1.98, 3.82], "O47": [2.84, 9.79, 6.75], "O48": [6.75, 6.8, 8.35], "O49": [4.02, 7.91, 3.65], "O50": [6.67, 9.06, 0.22], "O51": [5.06, 2.29, 6.97], "O52": [0.52, 1.46, 7.72], "O53": [2.27, 8.54, 9.3], "O54": [2.73, 1.44, 6.12], "O55": [5.36, 10.58, 6.89], "O56": [0.43, 7.13, 10.02], "O57": [11.25, 7.84, 2.88], "O58": [0.29, 3.57, 5.98], "O59": [11.05, 6.5, 5.73], "O60": [10.46, 8.98, 5.14], "O61": [1.41, 10.69, 4.75], "O62": [4.72, 5.31, 7.98], "O63": [9.66, 9.9, 8.8], "O64": [2.25, 6.2, 8.05], "O65": [7.69, 2.3, 9.94], "O66": [6.42, 7.59, 2.35], "Si67": [3.5, 2.73, 1.89], "Si68": [10.39, 7.86, 6.36], "Si69": [8.01, 7.57, 2.63], "Si70": [0.58, 3.35, 2.93], "Si71": [7.11, 1.43, 0.35], "Si72": [10.76, 5.04, 5.11], "Si73": [2.3, 3.22, 9.9], "Si74": [8.93, 10.81, 2.35], "Si75": [6.29, 5.47, 7.53], "Si76": [9.74, 10.73, 10.17], "Si77": [7.59, 3.95, 9.79], "Si78": [4.69, 0.44, 3.59], "Si79": [3.08, 7.94, 2.29], "Si80": [6.16, 4.05, 1.64], "Si81": [10.33, 8.99, 3.55], "Si82": [6.17, 1.63, 5.98], "Si83": [8.44, 3.68, 6.85], "Si84": [0.15, 1.75, 0.7], "Si85": [1.32, 7.36, 8.69], "Si86": [10.75, 4.36, 0.34], "Si87": [8.49, 1.17, 5.27], "Si88": [0.49, 6.15, 2.53], "Si89": [9.52, 6.41, 0.11], "Si90": [6.78, 9.85, 6.6], "Si91": [10.94, 2.48, 6.42], "Si92": [6.19, 9.74, 9.46], "Si93": [2.82, 10.85, 5.51], "Si94": [10.83, 2.22, 8.73], "Si95": [7.42, 7.27, 5.51], "Si96": [6.92, 2.29, 3.3], "Si97": [4.01, 0.77, 10.15], "Si98": [7.69, 5.04, 4.53], "Si99": [-0.05, 0.58, 4.32], "Si100": [3.54, 8.89, 10.19], "Si101": [3.5, 2.04, 7.45], "Si102": [8.02, 7.8, 8.29], "Si103": [5.09, 9.05, 4.19], "Si104": [0.59, 9.96, 1.65], "Si105": [10.56, 8.5, 9.36], "Si106": [3.0, 5.06, 1.48], "Si107": [4.04, 10.19, 7.76], "Si108": [3.27, 5.05, 8.63], "Si109": [5.71, 8.76, 1.49], "Mn110": [2.58, -0.01, 1.77]}}, "gap_in_hse06_ev": 4.71, "gap_in_r2scan_ev": 3.81, "levels": [{"charges": "+1/0", "above_valence_edge_in_hse06_ev": 0.41, "below_conduction_edge_in_hse06_ev": 4.3, "above_valence_edge_in_r2scan_ev": -0.15, "notes_on_hse06": ["Here a carrier lies mainly on the film's atoms beyond the defect's first neighbours at charge +1, in a trap that the film has anyway or that the defect made."]}, {"charges": "0/−1", "above_valence_edge_in_hse06_ev": 1.05, "below_conduction_edge_in_hse06_ev": 3.66, "above_valence_edge_in_r2scan_ev": 0.94}, {"charges": "−1/−2", "above_valence_edge_in_hse06_ev": 2.9, "below_conduction_edge_in_hse06_ev": 1.82, "above_valence_edge_in_r2scan_ev": 2.62}], "vertical_levels": [{"from_charge": "0", "to_charge": "−1", "above_valence_edge_in_hse06_ev": 2.02, "below_conduction_edge_in_hse06_ev": 2.69}, {"from_charge": "−1", "to_charge": "0", "above_valence_edge_in_hse06_ev": 0.17, "below_conduction_edge_in_hse06_ev": 4.54}, {"from_charge": "−1", "to_charge": "−2", "above_valence_edge_in_hse06_ev": 3.87, "below_conduction_edge_in_hse06_ev": 0.84}, {"from_charge": "−2", "to_charge": "−1", "above_valence_edge_in_hse06_ev": 1.97, "below_conduction_edge_in_hse06_ev": 2.74}], "u_by_charge_in_hse06_ev": {"−1": 1.84}, "states_in_hse06": [{"charge": "+1", "unpaired_electrons": 4, "carriers": "some trapped elsewhere in the film", "lowest_of_the_charges_tried_at_fermi_levels": "below 0.41 eV", "formation_energy_in_r2scan_ev": 3.13, "correction_included_in_hse06_ev": 0.34, "bonds_of_the_added_Mn": "N at 1.76, N at 1.81, N at 1.85, N at 1.91 Å", "atoms_with_most_spin": [{"atom": "Mn110", "spin": 2.89}, {"atom": "N22", "spin": 0.83, "from_the_added_atom_angstrom": 6.6, "bonds": "Si at 1.74, Si at 1.75 Å"}], "other_minima": [{"uncorrected_energy_over_this_in_hse06_ev": 0.0, "unpaired_electrons": 2}], "unpaired_electrons_tried_in_either_method": [0, 2, 4], "starts": {"HSE06": 4, "r²SCAN": 17}, "largest_force_ev_per_angstrom": 0.013, "relaxed_positions_of_atoms_that_moved_over_0.15_angstrom": {"N13": [3.63, 1.33, 2.64], "N20": [2.02, 9.22, 2.13], "N22": [6.77, 4.79, 0.29], "Mn110": [2.66, -0.09, 1.98]}}, {"charge": "0", "unpaired_electrons": 3, "carriers": "on or beside the defect", "lowest_of_the_charges_tried_at_fermi_levels": "above 0.41 eV and below 1.05 eV", "formation_energy_in_r2scan_ev": 2.98, "bonds_of_the_added_Mn": "N at 1.76, N at 1.81, N at 1.84, N at 1.92 Å", "atoms_with_most_spin": [{"atom": "Mn110", "spin": 2.89}], "other_minima": [{"uncorrected_energy_over_this_in_hse06_ev": 0.21, "unpaired_electrons": 5, "carriers": "some trapped elsewhere in the film"}], "unpaired_electrons_tried_in_either_method": [1, 3, 5], "starts": {"HSE06": 2, "r²SCAN": 14}, "largest_force_ev_per_angstrom": 0.008, "relaxed_positions_of_atoms_that_moved_over_0.15_angstrom": {"N13": [3.61, 1.32, 2.67], "N20": [2.02, 9.22, 2.13], "Mn110": [2.66, -0.09, 1.99]}}, {"charge": "−1", "unpaired_electrons": 4, "carriers": "on or beside the defect", "lowest_of_the_charges_tried_at_fermi_levels": "above 1.05 eV and below 2.90 eV", "formation_energy_in_r2scan_ev": 3.92, "correction_included_in_hse06_ev": 0.19, "bonds_of_the_added_Mn": "N at 1.86, N at 1.87, N at 1.94, N at 1.98 Å", "atoms_with_most_spin": [{"atom": "Mn110", "spin": 3.68}], "unpaired_electrons_tried_in_either_method": [0, 2, 4], "starts": {"HSE06": 1, "r²SCAN": 15}, "largest_force_ev_per_angstrom": 0.013, "relaxed_positions_of_atoms_that_moved_over_0.15_angstrom": {"N13": [3.65, 1.35, 2.7], "N20": [1.97, 9.18, 2.13], "Mn110": [2.67, -0.12, 2.1]}}, {"charge": "−2", "unpaired_electrons": 5, "carriers": "on or beside the defect", "lowest_of_the_charges_tried_at_fermi_levels": "above 2.90 eV", "formation_energy_in_r2scan_ev": 6.54, "correction_included_in_hse06_ev": 0.9, "bonds_of_the_added_Mn": "N at 1.98, N at 1.98, N at 2.01, N at 2.08 Å", "atoms_with_most_spin": [{"atom": "Mn110", "spin": 4.46}], "unpaired_electrons_tried_in_either_method": [1, 3, 5], "starts": {"HSE06": 1, "r²SCAN": 14}, "largest_force_ev_per_angstrom": 0.008, "relaxed_positions_of_atoms_that_moved_over_0.15_angstrom": {"N13": [3.63, 1.48, 2.87], "N20": [1.87, 9.11, 2.25], "N39": [0.84, 0.51, 1.48], "N40": [5.78, 1.61, 4.39], "O57": [11.12, 7.72, 2.94], "Mn110": [2.63, -0.08, 2.17]}}]}